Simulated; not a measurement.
{"formula": "Ca2MnRh4Sb3", "space_group": "P-4m2", "property": "electric field gradients and quadrupole couplings", "method": {"name": "r²SCAN", "program": "dft", "known_error": "In our tests on 74 crystals, none a known magnet or with a U, 83 quadrupole couplings lay typically 10% from the measured ones, but small ones can be far off, and in four salts with nearly degenerate d orbitals Fe's Mössbauer splittings were mostly 1.6 to 3 times too large."}, "notes": ["The gradients are for atoms at rest. Vzz is the tensor's principal value of largest size. A coupling is the size of eQVzz/h, for the isotope's tabulated quadrupole moment Q (Stone, IAEA, INDC(NDS)-0833, 2021). A site's number counts its element's sites in the structure's order.", "Spin–orbit coupling is left out, which can move the gradients at and beside Sb. In our tests it moved some heavy elements' by next to nothing, and Bi's in Bi₂Se₃ by over half.", "The gradients are those of the magnetic state, whose order, uneven filling of the orbitals or slight distortion can give a site a gradient or an asymmetry that the structure's symmetry forbids. Where it makes a site's atoms differ, the largest is given. An NQR line leaves out the hyperfine field of that order, which would split it.", "The remaining notes are on the crystal's structure and ground state.", "r²SCAN can give a metal moments that are too large, or that the real one lacks, and can choose the wrong order."], "caution": "Some of these results are doubtful; see the notes after them.", "values": {"sites": {"Ca": {"Vzz_1e21_V_per_m2": 0.81, "asymmetry": 0.36, "isotope": "43Ca", "quadrupole_coupling_size_MHz": 0.795, "highest_NQR_line_MHz": 0.168}, "Mn": {"Vzz_1e21_V_per_m2": 2.0, "asymmetry": 0.0, "isotope": "55Mn", "quadrupole_coupling_size_MHz": 15.9, "highest_NQR_line_MHz": 4.78}, "Rh1": {"Vzz_1e21_V_per_m2": -0.98, "asymmetry": 0.0}, "Rh2": {"Vzz_1e21_V_per_m2": 0.72, "asymmetry": 0.0}, "Rh3": {"Vzz_1e21_V_per_m2": 7.91, "asymmetry": 0.64}, "Sb1": {"Vzz_1e21_V_per_m2": -3.18, "asymmetry": 0.0, "Vzz_axis": "along c", "isotope": "121Sb", "quadrupole_coupling_size_MHz": 41.8, "highest_NQR_line_MHz": 12.5}, "Sb2": {"Vzz_1e21_V_per_m2": -9.68, "asymmetry": 0.32, "Vzz_axis": "along c (towards a neighbouring Rh)", "isotope": "121Sb", "quadrupole_coupling_size_MHz": 127, "highest_NQR_line_MHz": 37.4}}}, "structure": {"cell": {"a": 4.319, "c": 10.887}, "sites": [["Ca", "2g", 0, 0.5, 0.2465], ["Mn", "1a", 0, 0, 0], ["Rh", "1c", 0.5, 0.5, 0.5], ["Rh", "1d", 0, 0, 0.5], ["Rh", "2g", 0, 0.5, 0.87], ["Sb", "1b", 0.5, 0.5, 0], ["Sb", "2g", 0, 0.5, 0.6358]], "relaxed_in": "r²SCAN", "starting_structure": "a calculated one from the Alexandria database"}, "ground_state": {"method": "r²SCAN", "program": "dft", "energy_above_hull_meV_per_atom": 39, "magnetic_order": "antiferromagnetic"}, "notes_on_the_results": {"notes": ["At Sb1, a coarser mesh of k-points changes the gradient by 5%.", "By Löwdin's projections, Sb1's p orbital along the axis of Vzz holds 1.24 electrons, and the two across it 1.22 each on average; Sb2's p orbital along the axis of Vzz holds 1.18 electrons, and the two across it 1.16 each on average. These counts move charge from anions to cations, so they compare only between sites with like neighbours, and to about 0.03 electron. In our tests an imbalance of under 0.2 electron followed the gradient poorly.", "At Ca, Mn, Rh1, Rh2 and Rh3, a coarser mesh of k-points may change the gradient by up to a quarter, or by 0.04 × 10²¹ V/m² where it is small."]}, "run_times": {"this_property": ["r²SCAN single point with electric field gradients, 2 runs (20 atoms, spin-polarised): 69 s (243 k-points) and 2.6 min (512 k-points) on 16 vCPUs (AMD EPYC).", "r²SCAN single point (20 atoms, 243 k-points, spin-polarised): 1.8 min on 16 vCPUs (AMD EPYC).", "Together these used 89 vCPU-minutes."]}}